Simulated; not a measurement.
{"formula": "MgMn5O7F", "space_group": "R3m", "property": "band gap", "method": {"name": "HSE06, without phonons or spin–orbit coupling", "program": "dft", "known_error": "In our tests on 44 magnetic insulators of 3d metals, HSE06 missed the measured gap, mostly an edge of absorption, by 0.7 eV on average, and was usually too wide."}, "notes": ["Whether the gap is direct is judged in the zone of the magnetic cell, which is twice as large as the crystal's primitive cell and folds its bands.", "The remaining notes are on the crystal's structure and ground state.", "r²SCAN+U can choose the wrong magnetic order, or give one to a crystal that really has none."], "structure": {"cell": {"a": 6.074, "c": 15.031}, "sites": [["Mg", "3a", 0, 0, 0], ["Mn", "3a", 0, 0, 0.2169], ["Mn", "3a", 0, 0, 0.5994], ["Mn", "9b", 0.1616, 0.8384, 0.4307], ["O", "3a", 0, 0, 0.3475], ["O", "9b", 0.1501, 0.8499, 0.7017], ["O", "9b", 0.1832, 0.8168, 0.1679], ["F", "3a", 0, 0, 0.8714]], "relaxed_in": "r²SCAN+U (U = 1.7 eV on Mn)", "starting_structure": "a calculated one from the Materials Project"}, "values": {"band_gap_eV": 2.42, "gap_type": "direct", "least_direct_gap_eV": 2.42, "sizes_of_the_largest_moments_within_atomic_spheres_μB": {"Mn": 4.24, "O": 0.21}}, "ground_state": {"method": "r²SCAN+U", "program": "dft", "energy_above_hull_meV_per_atom": 53, "band_gap_eV": 1.14, "magnetic_order": "antiferromagnetic"}, "run_times": {"this_property": ["HSE06 single point with band energies (28 atoms, 25 k-points, bands at 3 k-points, spin-polarised): 1.9 min on 16 vCPUs (Intel Xeon)."]}}